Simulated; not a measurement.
{"formula": "C17H11IN6", "space_group": "Cc", "property": "Bader charges", "method": {"name": "r²SCAN+rVV10, with Bader's analysis of the density", "program": "our DFT code", "known_error": "In our tests on over 100 crystals, our DFT code's and VASP's mean charges of an element differed by 0.01 e in the median, and by about 0.3 e at most, in perchlorates, where our DFT code's match a calculation with all the electrons."}, "notes": ["Sites are numbered by element in the order of the structure's list, and are given only where an element's atoms differ by 0.05 e or more.", "A Bader charge is not an oxidation state: in a salt it's usually smaller, and in an alloy it also counts how the atoms share the space.", "Our own script averages the atoms' charges, and gives any maximum of the density on a bond between two like atoms of a non-metal or metalloid to those atoms.", "The values leave out spin–orbit coupling.", "The remaining notes are on the crystal's structure and ground state.", "With spin–orbit coupling a gap in r²SCAN+rVV10 is usually too narrow, so it needn't be nearer the real one than the gap without."], "caution": "The crystal's structure or ground state is in some doubt; see the notes after the results.", "structure": {"cell": {"a": 13.326, "b": 12.874, "c": 10.821, "beta": 113.48}, "sites": [["C", "4a", 0, -0.0092, 0], ["C", "4a", 0.0058, 0.0963, 0.9742], ["C", "4a", 0.0253, 0.3964, 0.7212], ["C", "4a", 0.0572, 0.0784, 0.4541], ["C", "4a", 0.105, 0.3916, 0.9667], ["C", "4a", 0.1176, 0.0403, 0.3848], ["C", "4a", 0.1193, 0.0664, 0.8654], ["C", "4a", 0.3113, 0.3097, 0.7431], ["C", "4a", 0.3363, 0.0944, 0.6908], ["C", "4a", 0.3654, 0.1749, 0.6209], ["C", "4a", 0.3538, 0.2255, 0.2117], ["C", "4a", 0.362, 0.2801, 0.6546], ["C", "4a", 0.3599, 0.1935, 0.0925], ["C", "4a", 0.4259, 0.2243, 0.4618], ["C", "4a", 0.4346, 0.196, 0.3334], ["C", "4a", 0.446, 0.326, 0.517], ["C", "4a", 0.4471, 0.1321, 0.0974], ["H", "4a", 0.0548, 0.1614, 0.4701], ["H", "4a", 0.071, 0.4368, 0.0258], ["H", "4a", 0.0948, 0.445, 0.734], ["H", "4a", 0.1675, 0.4357, 0.9495], ["H", "4a", 0.1623, 0.0923, 0.3463], ["H", "4a", 0.1664, 0.0985, 0.8126], ["H", "4a", 0.1373, 0.3187, 1.0188], ["H", "4a", 0.2868, 0.2723, 0.214], ["H", "4a", 0.2973, 0.2167, -0.0032], ["H", "4a", 0.4503, 0.4652, 0.0527], ["H", "4a", 0.4554, 0.1061, 0.0068], ["N", "4a", 0.0178, 0.3653, 0.8361], ["N", "4a", 0.0651, 0.1338, 0.909], ["N", "4a", 0.2693, 0.3295, 0.8152], ["N", "4a", 0.3112, 0.0315, 0.7492], ["N", "4a", 0.3915, 0.1491, 0.5184], ["N", "4a", 0.4073, 0.3533, 0.608], ["I", "4a", 0.1343, 0.3398, 0.3439]], "relaxed_in": "r²SCAN+rVV10", "starting_structure": "a measured one from the Crystallography Open Database"}, "values": {"mean_charges_e": {"C": 0.42, "H": 0.1, "N": -1.25, "I": -0.71}, "charges_of_unlike_sites_e": {"C1": -0.01, "C2": 0.57, "C3": 0.47, "C4": -0.03, "C5": 0.28, "C6": -0.03, "C7": 0.56, "C8": 0.97, "C9": 0.96, "C10": 0.74, "C11": 0.04, "C12": 0.78, "C13": -0.01, "C14": 0.64, "C15": 0.52, "C16": 0.62, "C17": 0.03, "H1": 0.09, "H2": 0.08, "H3": 0.16, "H4": 0.11, "H5": 0.1, "H6": 0.08, "H7": 0.08, "H8": 0.12, "H9": 0.12, "H10": 0.09, "H11": 0.12, "N1": -1.32, "N2": -1.29, "N3": -1.24, "N4": -1.23, "N5": -1.22, "N6": -1.22}, "mean_basin_volumes_Å3": {"C": 9.9, "H": 6.4, "N": 17.4, "I": 55.8}}, "ground_state": {"method": "r²SCAN+rVV10", "program": "our DFT code", "energy_above_hull_meV_per_atom": 308, "magnetic_order": "none"}, "notes_on_the_results": {"notes": ["The basins leave out 6% of the cell, where the density is under 0.001 electrons per bohr³.", "The remaining notes are on the crystal's structure and ground state.", "Its volume ends 6% smaller than in the measured structure from which it began. The calculation leaves out thermal and zero-point expansion.", "In our tests on crystals of molecules, so narrow a gap in r²SCAN+rVV10 was typically 25 to 40% narrower than HSE06's, which may itself be too narrow."]}, "run_times": {"this_property": ["Our DFT code, r²SCAN+rVV10 single point with Bader charges (70 atoms, 45 k-points): 97 s on 16 vCPUs (Intel Xeon)."]}}